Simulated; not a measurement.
{"formula": "Ag2AuZn8", "space_group": "C2/m", "property": "electric field gradients and quadrupole couplings", "method": {"name": "r²SCAN", "program": "dft", "known_error": "These runs use's own PAW data, which differ from the ground state's."}, "notes": ["The gradients are for atoms at rest. Vzz is the tensor's principal value of largest size. A coupling is the size of eQVzz/h, for the isotope's tabulated quadrupole moment Q (Stone, IAEA, INDC(NDS)-0833, 2021). A site's number counts its element's sites in the structure's order.", "Spin–orbit coupling is left out, which can move the gradients at and beside Au. In our tests it moved some heavy elements' by next to nothing, and Bi's in Bi₂Se₃ by over half."], "caution": "Some of these results are doubtful; see the notes after them.", "structure": {"cell": {"a": 6.466, "b": 12.181, "c": 4.906, "beta": 113.35}, "sites": [["Ag", "4g", 0, 0.3023, 0], ["Au", "2c", 0, 0, 0.5], ["Zn", "4h", 0, 0.2192, 0.5], ["Zn", "4i", 0.4349, 0, 0.7271], ["Zn", "8j", 0.2146, 0.1134, 0.2239]], "relaxed_in": "r²SCAN", "starting_structure": "a calculated one from the Alexandria database"}, "values": {"sites": {"Ag": {"Vzz_1e21_V_per_m2": 6.91, "asymmetry": 0.0}, "Au": {"Vzz_1e21_V_per_m2": 25.8, "asymmetry": 0.49, "Vzz_axis": "at 56° to its shortest bond (to Zn)", "isotope": "197Au", "quadrupole_coupling_size_MHz": 341, "highest_NQR_line_MHz": 177}, "Zn1": {"Vzz_1e21_V_per_m2": 4.88, "asymmetry": 0.28, "isotope": "67Zn", "quadrupole_coupling_size_MHz": 14.4, "highest_NQR_line_MHz": 4.25}, "Zn2": {"Vzz_1e21_V_per_m2": -2.37, "asymmetry": 0.13, "isotope": "67Zn", "quadrupole_coupling_size_MHz": 7.0, "highest_NQR_line_MHz": 2.09}, "Zn3": {"Vzz_1e21_V_per_m2": 6.81, "asymmetry": 0.21, "isotope": "67Zn", "quadrupole_coupling_size_MHz": 20.1, "highest_NQR_line_MHz": 5.97}}}, "ground_state": {"method": "r²SCAN", "program": "dft", "energy_above_hull_meV_per_atom": 102, "magnetic_order": "none"}, "notes_on_the_results": {"notes": ["By Löwdin's projections in the DFT code, Au's d orbitals hold 9.79 electrons, and dxy + dx²−y² − (dxz + dyz)/2 − dz² is −0.05, with z along the axis of Vzz. These counts move charge from anions to cations, so they compare only between sites with like neighbours, and to about 0.03 electron. A positive imbalance makes Vzz more positive, but uneven p orbitals, which aren't counted, often outweigh it.", "The gradient at Au is less sure than the known error says. Those of linear gold(I) were 11 to 38% too small, and those of square-planar gold(III) up to 1.9 mm/s off, most of all where the measured one is near zero.", "At Ag, Zn1, Zn2 and Zn3, a coarser mesh of k-points may change the gradient by up to a quarter, or by 0.04 × 10²¹ V/m² where it is small."]}, "run_times": {"this_property": ["r²SCAN single point with electric field gradients (11 atoms, 1,120 k-points): 52 s on 4 vCPUs (Intel Xeon).", "r²SCAN single point with electric field gradients on a coarser k-mesh as a check (11 atoms, 576 k-points): 47 s on 4 vCPUs (Intel Xeon).", "r²SCAN single point (11 atoms, 576 k-points): 12 s on 16 vCPUs (AMD EPYC).", "Together these used 9.8 vCPU-minutes."]}}